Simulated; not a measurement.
{"material": "P4₂/n Zr₃Ge(110) on Pm-3m HfRu(110)", "family": "joints between two conductors", "design": {"substrate": "HfRu", "film": "Zr3Ge", "fit": 1}, "method": "One abrupt interface between two stoichiometric slabs in vacuum, at 0 K, with the film strained to the substrate. Indices are on the axes of each space group's standard setting. Each crystal was relaxed beforehand in r²SCAN+rVV10 in VASP. The learned potential PET-MAD ranked its faces and endings, and with D3 chose the arrangement, and but for magnetic metals and some other magnets set the film's thinning and inner displacements and each slab's far face, which DFT holds as they are. r²SCAN+rVV10 in our DFT code (PAW, 480 eV, dipole correction) relaxed up to 6 Å on each side of the interface, and the same atoms of each slab alone, for up to three pairs of endings. The values are those of the pair with the highest work of separation less the cost of its two cuts, which is the potential's less what the bare slabs gain in DFT.", "check_against_measurements": {"summary": "The works were compared with published values for 30 pairs. The 6 pairs of solid elements, whose values rest on estimated surface energies, were 0.27 J/m² off (root mean square), but the 24 of a metal on a carbide, nitride or boride, mostly measured as liquid drops and then raised by 28% (the median by which the solid metals' calculated surface energies exceed their liquids' measured surface tensions), were 1.3 J/m² too high on average, and their differences hardly beat predicting none (1.15 against 1.26 J/m²). The work functions of 41 faces, nearly all of elements, were 0.31 eV off, and 0.11 eV too low on average. Works between other compounds, and the distance, are unchecked. About a fifth of the library was added after this comparison: most of its magnets, ordered alloys and semimetals, every crystal of over 24 atoms, and those with Pr, Nd or a noble gas.", "properties": {"work of separation": {"bar": "missed, with an error in a change of 1.18 J/m², against a bar of 0.45 and 1.44 for predicting no change", "least_change_taken_as_resolved": "1.45 J/m²"}, "contact potential": {"bar": "missed, with an error in a change of 0.41 eV, against a bar of 0.30 and 0.82 for predicting no change", "least_change_taken_as_resolved": "0.45 eV"}}}, "warnings": ["Only those faces of Zr₃Ge that have small cells were tried, so it may have one of lower energy.", "Nothing tests how far the two crystals would react in time, or whether this interface could be grown. Other faces, endings or oxygen contents can give very different values."], "substrate": {"formula": "HfRu", "space_group": "Pm-3m", "lattice_lengths_A": [3.219, 3.219, 3.219], "face": "(110)", "cells_in_the_ending": 1, "outer_planes_before_relaxing": "HfRu, HfRu at 2.3 Å", "on_the_relaxed_bare_face": "each element's outermost atom lies at a depth of 0.0 Å for Hf and 0.2 Å for Ru", "bare_work_function_eV": 4.47}, "film": {"formula": "Zr3Ge", "space_group": "P4_2/n", "lattice_lengths_A": [11.079, 11.079, 5.46], "face": "(110)", "cells_in_the_ending": 1, "outer_planes_before_relaxing": "Zr₄, Zr₄ at 0.5 Å, Zr₂ at 1.8 Å, Ge₂ at 2.3 Å", "on_the_relaxed_bare_face": "each element's outermost atom lies at a depth of 0.0 Å for Zr and 2.3 Å for Ge", "note": "The lattice lengths are the unstrained crystal's, and the bare levels the strained film's.", "bare_work_function_eV": 3.77}, "fit": "1 cell of Zr₃Ge(110) on 6 of HfRu(110), with [001] along [1-11], in 87.9 Å² and 136 atoms; the film is strained by +2.1% and +0.7% in the plane and −1.0% along its normal", "values": {"work_of_separation_J_per_m2": 3.84, "shortest_distance_across_A": 2.52, "contact_potential_eV": -0.7}, "standard_errors": {"work_of_separation_J_per_m2": 0.08, "contact_potential_eV": 0.14, "shortest_distance_across_A": 0.03}, "definitions": {"work_of_separation_J_per_m2": "The energy to part the interface into two relaxed slabs, with the film still strained.", "shortest_distance_across_A": "The shortest distance between an atom of the substrate and one of the film.", "contact_potential_eV": "The film's work function less the substrate's, on the bare faces that join.", "standard_errors": "Rough allowances for tied endings, a field in a slab, charge in r²SCAN's bands or a semimetal's gap on the k-mesh. They aren't statistical, and leave out the method's own error."}, "search": ["the learned potential PET-MAD, with D3's dispersion, relaxed 48 placings of 3 pairs of endings, and has a work of separation of 4.09 J/m² for this one", "HfRu ends, before relaxing and in one cell of its face, in HfRu, HfRu at 2.3 Å", "Zr₃Ge ends, before relaxing and in one cell of its face, in Zr₄, Zr₄ at 0.5 Å, Zr₂ at 1.8 Å, Ge₂ at 2.3 Å"], "other_endings": ["in the same DFT with Zr₃Ge ending in Zr₄, Zr₂Ge₂ at 0.5 Å, Ge₂ at 1.1 Å, Zr₂ at 1.6 Å, which ranks 0.05 J/m² behind: contact potential −0.98 eV and work of separation 3.68 J/m², with a bare work function of 3.50 eV for Zr₃Ge and Zr–Ru nearest across (its joined cell's furthest atom, of Zr, moved 0.63 Å)", "in the same DFT with Zr₃Ge ending in Zr₂, Ge₂ at 0.5 Å, Zr₂Ge₂ at 1.2 Å, Zr₄ at 1.6 Å, which ranks 0.27 J/m² behind: contact potential −0.82 eV and work of separation 3.57 J/m², with a bare work function of 3.65 eV for Zr₃Ge and Ge–Ru nearest across (its joined cell's furthest atom, of Zr, moved 1.09 Å)", "another pair of endings ties with the first, in this ranking or in the potential's alone, so its values could have come first"], "bonding": "shortest distance across 2.52 Å (Zr–Ru, the film's atom first); contacts within 1.17 times their covalent radii and 0.7 Å of both atoms' shortest: Zr–Ru 14.8 per nm² at 2.52–3.55 Å, Zr–Hf 14.8 per nm² at 2.83–3.52 Å", "structure": {"cell_A": [[3.219, 4.553, 0.0], [-12.878, 9.106, 0.0], [0.0, 0.0, 40.96]], "symbols": "Hf Ru Hf Ru Hf Ru Hf Ru Hf Ru Hf Ru Hf Ru Hf Ru Hf Ru Hf Ru Hf Ru Hf Ru Hf Ru Hf Ru Hf Ru Hf Ru Hf Ru Hf Ru Hf Ru Hf Ru Hf Ru Hf Ru Hf Ru Hf Ru Hf Ru Hf Ru Hf Ru Hf Ru Hf Ru Hf Ru Hf Ru Hf Ru Hf Ru Hf Ru Hf Ru Hf Ru Zr Zr Ge Ge Zr Zr Ge Ge Zr Zr Zr Zr Zr Zr Zr Zr Ge Ge Zr Zr Ge Ge Zr Zr Zr Zr Zr Zr Zr Zr Zr Zr Zr Zr Ge Ge Zr Zr Ge Ge Zr Zr Zr Zr Zr Zr Zr Zr Ge Ge Zr Zr Ge Ge Zr Zr Zr Zr Zr Zr Zr Zr Zr Zr", "substrate_atoms": 72, "positions_from_the_learned_potential_A": [[-9.65, 11.38, 6.7], [-8.04, 9.1, 6.92], [-9.65, 9.1, 8.99], [-8.05, 11.38, 9.04], [-9.66, 11.38, 11.33], [-8.05, 9.11, 11.33], [-9.65, 9.11, 13.6], [-8.04, 11.39, 13.62], [-9.63, 11.41, 15.9], [-8.03, 9.15, 15.93], [-9.63, 9.32, 18.23], [-7.97, 11.54, 18.28], [-6.43, 6.83, 6.7], [-4.82, 4.55, 6.92], [-6.44, 4.55, 8.99], [-4.83, 6.83, 9.04], [-6.44, 6.83, 11.33], [-4.83, 4.55, 11.33], [-3.22, 9.1, 13.62], [-4.84, 6.83, 13.61], [-6.44, 6.83, 15.92], [-4.83, 4.54, 15.91], [-3.22, 9.05, 18.12], [-4.81, 6.82, 18.19], [-9.65, 6.83, 6.7], [-4.82, 9.1, 6.92], [-6.44, 9.1, 8.99], [-8.05, 6.83, 9.04], [-6.44, 11.38, 11.33], [-4.83, 9.11, 11.33], [-6.43, 9.12, 13.62], [-8.05, 6.85, 13.62], [-9.65, 6.88, 15.96], [-4.84, 9.1, 15.89], [-6.51, 9.15, 18.21], [-7.98, 6.82, 18.12], [-3.21, 6.83, 6.7], [-1.6, 4.55, 6.92], [-3.22, 4.55, 8.99], [-1.61, 6.83, 9.04], [-3.22, 6.83, 11.33], [-1.61, 4.55, 11.33], [-3.23, 4.56, 13.6], [-1.62, 6.83, 13.61], [-3.24, 6.77, 15.94], [-1.63, 4.54, 15.87], [-3.23, 4.49, 18.48], [-1.61, 6.76, 18.13], [0.01, 2.28, 6.7], [-11.26, 9.1, 6.92], [-12.87, 9.1, 8.99], [-11.27, 11.38, 9.04], [-0.0, 2.28, 11.33], [-11.27, 9.11, 11.33], [-9.65, 13.65, 13.57], [-11.26, 11.38, 13.58], [0.01, 2.26, 15.82], [-11.24, 9.13, 15.87], [-12.84, 9.14, 18.1], [1.56, 2.33, 18.14], [-3.21, 2.28, 6.7], [1.62, 4.55, 6.92], [0.0, 4.55, 8.99], [-1.61, 2.27, 9.04], [-3.22, 2.28, 11.33], [1.61, 4.55, 11.33], [-0.01, 4.56, 13.58], [-1.62, 2.28, 13.59], [-0.03, 6.85, 15.89], [1.61, 4.53, 15.82], [-0.0, 4.48, 18.05], [-1.69, 2.22, 17.99], [-8.59, 11.05, 34.25], [-3.64, 4.38, 34.26], [-11.3, 11.28, 34.01], [-4.77, 6.85, 34.01], [2.88, 4.73, 33.44], [-6.74, 4.78, 33.45], [-5.9, 10.85, 33.45], [-2.57, 1.91, 33.44], [-6.96, 8.26, 33.05], [-0.48, 3.77, 33.04], [-10.13, 8.83, 32.86], [-2.07, 6.58, 32.86], [-8.04, 10.86, 31.3], [-3.29, 3.93, 31.3], [-11.13, 11.5, 31.21], [-4.92, 6.63, 31.22], [-12.22, 8.91, 30.85], [-2.84, 8.52, 30.85], [-8.11, 5.9, 30.84], [1.37, 5.65, 30.84], [-6.81, 8.46, 30.24], [-0.61, 3.57, 30.23], [-9.64, 8.74, 29.69], [-1.81, 6.14, 29.7], [0.44, 1.42, 28.51], [-4.44, 8.18, 28.51], [-9.4, 11.98, 28.43], [-4.8, 4.84, 28.43], [-2.37, 3.13, 28.05], [-6.97, 10.26, 28.05], [0.67, 4.58, 27.97], [-7.33, 6.92, 27.98], [-2.13, 6.36, 26.77], [-9.95, 8.94, 26.77], [-4.94, 6.62, 26.26], [-11.14, 11.52, 26.27], [-3.66, 9.2, 25.67], [-0.24, 0.34, 25.67], [0.45, 6.22, 25.62], [-8.97, 6.56, 25.62], [-0.61, 3.61, 25.26], [-6.86, 8.42, 25.25], [-3.72, 4.24, 25.17], [-8.49, 11.15, 25.17], [-1.59, 6.36, 23.54], [-9.71, 8.51, 23.51], [-4.71, 6.91, 23.45], [-11.33, 11.19, 23.45], [-5.87, 4.36, 22.94], [-9.24, 12.98, 23.08], [-1.63, 1.38, 23.08], [-5.12, 10.29, 23.16], [-0.34, 3.97, 22.52], [-7.08, 8.17, 22.48], [-3.19, 4.21, 22.0], [-8.33, 10.62, 21.53], [-5.92, 6.17, 20.59], [2.0, 3.63, 20.66], [-2.91, 7.11, 20.63], [-11.22, 9.43, 20.84], [-8.91, 7.38, 20.46], [-0.31, 5.99, 20.56], [-5.14, 8.97, 20.74], [-0.67, 2.36, 20.29]], "relaxed_positions_A": [[-9.65, 11.38, 6.7], [-8.04, 9.1, 6.92], [-9.65, 9.1, 8.99], [-8.05, 11.38, 9.04], [-9.66, 11.38, 11.33], [-8.05, 9.11, 11.33], [-9.65, 9.11, 13.59], [-8.04, 11.39, 13.61], [-9.64, 11.41, 15.89], [-8.03, 9.14, 15.9], [-9.62, 9.29, 18.2], [-7.95, 11.55, 18.29], [-6.43, 6.83, 6.7], [-4.82, 4.55, 6.92], [-6.44, 4.55, 8.99], [-4.83, 6.83, 9.04], [-6.44, 6.83, 11.33], [-4.83, 4.55, 11.33], [-3.22, 9.1, 13.61], [-4.83, 6.83, 13.6], [-6.43, 6.83, 15.89], [-4.84, 4.54, 15.88], [-3.23, 9.05, 18.1], [-4.83, 6.81, 18.15], [-9.65, 6.83, 6.7], [-4.82, 9.1, 6.92], [-6.44, 9.1, 8.99], [-8.05, 6.83, 9.04], [-6.44, 11.38, 11.33], [-4.83, 9.11, 11.33], [-6.43, 9.12, 13.6], [-8.05, 6.84, 13.6], [-9.65, 6.87, 15.93], [-4.83, 9.1, 15.86], [-6.51, 9.14, 18.14], [-7.98, 6.82, 18.1], [-3.21, 6.83, 6.7], [-1.6, 4.55, 6.92], [-3.22, 4.55, 8.99], [-1.61, 6.83, 9.04], [-3.22, 6.83, 11.33], [-1.61, 4.55, 11.33], [-3.23, 4.55, 13.6], [-1.62, 6.83, 13.6], [-3.23, 6.77, 15.92], [-1.63, 4.54, 15.85], [-3.26, 4.54, 18.49], [-1.62, 6.78, 18.14], [0.01, 2.28, 6.7], [-11.26, 9.1, 6.92], [-12.87, 9.1, 8.99], [-11.27, 11.38, 9.04], [0.0, 2.28, 11.33], [-11.27, 9.11, 11.33], [-9.66, 13.66, 13.58], [-11.26, 11.38, 13.59], [0.0, 2.27, 15.83], [-11.24, 9.13, 15.86], [-12.84, 9.12, 18.1], [1.56, 2.33, 18.13], [-3.21, 2.28, 6.7], [1.62, 4.55, 6.92], [0.0, 4.55, 8.99], [-1.61, 2.27, 9.04], [-3.22, 2.28, 11.33], [1.61, 4.55, 11.33], [-0.01, 4.56, 13.59], [-1.62, 2.27, 13.58], [-0.03, 6.86, 15.89], [1.61, 4.55, 15.83], [-0.02, 4.49, 18.06], [-1.71, 2.24, 18.02], [-8.58, 11.02, 34.27], [-3.63, 4.35, 34.27], [-11.29, 11.26, 34.03], [-4.76, 6.82, 34.03], [2.89, 4.7, 33.46], [-6.73, 4.75, 33.46], [-5.89, 10.83, 33.46], [-2.56, 1.89, 33.46], [-6.95, 8.23, 33.06], [-0.46, 3.75, 33.06], [-10.12, 8.8, 32.88], [-2.06, 6.55, 32.88], [-8.03, 10.84, 31.31], [-3.27, 3.9, 31.32], [-11.11, 11.47, 31.23], [-4.9, 6.6, 31.23], [-12.2, 8.88, 30.87], [-2.82, 8.49, 30.87], [-8.1, 5.88, 30.85], [1.38, 5.62, 30.85], [-6.8, 8.43, 30.25], [-0.6, 3.55, 30.25], [-9.62, 8.72, 29.71], [-1.8, 6.12, 29.71], [0.45, 1.4, 28.52], [-4.43, 8.15, 28.52], [-9.39, 11.96, 28.45], [-4.79, 4.81, 28.45], [-2.35, 3.1, 28.06], [-6.96, 10.23, 28.06], [0.68, 4.55, 27.98], [-7.32, 6.9, 27.99], [-2.11, 6.33, 26.78], [-9.94, 8.91, 26.79], [-4.93, 6.59, 26.28], [-11.13, 11.49, 26.28], [-3.64, 9.17, 25.68], [-0.23, 0.32, 25.68], [0.47, 6.19, 25.64], [-8.95, 6.54, 25.64], [-0.6, 3.59, 25.27], [-6.85, 8.39, 25.27], [-3.71, 4.22, 25.19], [-8.48, 11.12, 25.19], [-1.58, 6.32, 23.56], [-9.7, 8.46, 23.54], [-4.7, 6.86, 23.44], [-11.31, 11.17, 23.46], [-5.85, 4.3, 22.98], [-9.22, 12.99, 23.09], [-1.63, 1.36, 23.08], [-5.12, 10.22, 23.13], [-0.34, 3.93, 22.53], [-7.07, 8.1, 22.48], [-3.18, 4.17, 21.98], [-8.33, 10.61, 21.66], [-5.91, 6.08, 20.61], [2.01, 3.67, 20.68], [-2.93, 7.09, 20.65], [-11.17, 9.49, 20.82], [-8.97, 7.35, 20.45], [-0.32, 5.95, 20.6], [-5.2, 8.92, 20.63], [-0.61, 2.3, 20.28]], "largest_force_eV_per_A": 0.044}, "run_times": ["structure search with the learned potential PET-MAD and D3 (136 atoms): 209 s on 16 vCPUs (Intel Xeon).", "r²SCAN+rVV10 relaxation of a slab in our DFT code, 7 runs (64 to 136 atoms): 115 to 1,541 s each on 16 vCPUs (AMD EPYC, Intel Xeon).", "r²SCAN+rVV10 single point of a slab in our DFT code, 7 runs (64 to 136 atoms): 47 to 496 s each on 16 vCPUs (AMD EPYC)."]}